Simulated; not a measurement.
{"formula": "C8H8CuN2O6", "space_group": "P2_1/c", "property": "band gap", "method": {"name": "HSE06, without phonons or spin–orbit coupling", "program": "dft", "known_error": "In our tests on nine magnetic oxides of copper, HSE06's gap was always wider than the measured one, by 1.4 eV on average."}, "notes": ["The least direct gap is taken within one spin.", "Excitations within a partly filled d shell can absorb light far below this gap.", "Coordinates of k are in the reciprocal axes of the conventional cell.", "The remaining notes are on the crystal's structure and ground state.", "r²SCAN binds monovalent Cu in oxides too weakly against divalent Cu and the metal, by about 0.1 eV for each Cu atom in our test against measurement. So it makes Cu₂O unstable against CuO and Cu, though the real one is stable.", "r²SCAN+rVV10 can choose the wrong magnetic order, or give one to a crystal that really has none."], "caution": "The crystal's structure or ground state is in some doubt; see the notes after the results.", "structure": {"cell": {"a": 6.267, "b": 8.281, "c": 9.8, "beta": 106.36}, "sites": [["N", "4e", 0.3009, 0.1402, 0.9266], ["H", "4e", 0.1201, 0.6412, 0.176], ["H", "4e", 0.1734, 0.6014, 0.7582], ["H", "4e", 0.4856, 0.5428, 0.1532], ["H", "4e", 0.5214, 0.673, 0.301], ["Cu", "2a", 0, 0, 0], ["C", "4e", 0.1396, 0.6969, 0.9669], ["C", "4e", 0.2215, 0.7179, 0.1279], ["C", "4e", 0.3966, 0.2285, 0.8742], ["C", "4e", 0.466, 0.6671, 0.1848], ["O", "4e", 0.0298, 0.6881, 0.3939], ["O", "4e", 0.1977, 0.6168, 0.6602], ["O", "4e", 0.1873, 0.5698, 0.9139]], "relaxed_in": "r²SCAN+rVV10", "starting_structure": "a measured one from the Crystallography Open Database"}, "values": {"band_gap_eV": 4.45, "gap_type": "between opposite spins", "valence_top_at": "Γ", "conduction_bottom_at": "zone-boundary point k = (0.5, 0, 0)", "least_direct_gap_eV": 4.77, "least_direct_gap_at": "zone-boundary point k = (0.5, 0, 0)", "sizes_of_the_largest_moments_within_atomic_spheres_μB": {"Cu": 0.78}}, "ground_state": {"method": "r²SCAN+rVV10", "program": "dft", "energy_above_hull_meV_per_atom": 252, "band_gap_eV": 1.92, "magnetic_order": "ferromagnetic", "kind_of_order_is_decided_in_this_method": false}, "notes_on_the_results": {"notes": ["The valence top is in the majority spin, and the conduction bottom in the other.", "The remaining notes are on the crystal's structure and ground state.", "Its volume ends 7% smaller than in the measured structure from which it began. The calculation leaves out thermal and zero-point expansion.", "The magnetic order is undecided, since the lowest states are too close to rank with confidence."]}, "run_times": {"this_property": ["HSE06 single point with band energies (50 atoms, 16 k-points, bands at 4 k-points, spin-polarised): 78 s on 16 vCPUs (AMD EPYC)."]}}